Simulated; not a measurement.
{"formula": "P2S7", "space_group": "P2_1/c", "property": "refractive index and optical absorption", "method": {"name": "r²SCAN+rVV10 by independent particles, moved to HSE06's gap, without excitons, local fields, phonons or spin–orbit coupling", "program": "dft", "known_error": "In our tests on 54 crystals with direct gaps over 1.2 eV, it missed the refractive index measured below the gap by 3% on average, while Abbe numbers were about a quarter too high, and absorption near the edge was often only half the measured."}, "notes": ["Local fields would lower the index and the absorption most for light polarised perpendicular to its chains.", "The onsets share the error of HSE06's gap. In our tests on 150 semiconductors to which it gave 1 to 4 eV, HSE06 missed the measured gap by 0.3 eV on average, and was up to about 1 eV too narrow in ionic ones.", "The remaining notes are on the crystal's structure and ground state.", "The gap in r²SCAN+rVV10 is typically 20 to 30% too narrow, by our tests."], "values": {"refractive_index_at_long_wavelengths": 2.34, "electronic_permittivity": 5.47, "refractive_index_at_589_nm": 2.49, "refractive_index_at_589_nm_by_polarisation": {"at 18° from c": 2.36, "along b": 2.36, "at 21° from a": 2.72}, "birefringence_at_long_wavelengths": 0.296, "birefringence_at_589_nm": 0.362, "abbe_number": 11, "onset_of_direct_absorption_at_1_per_μm_eV": 3.06, "onset_above_band_gap_eV": 0.1, "onset_of_direct_absorption_at_10_per_μm_eV": 3.33, "direct_absorption_at_589_nm_per_μm": 0, "efficiency_of_an_ideal_solar_cell_0.5_μm_thick_by_direct_absorption_percent": 3.7}, "structure": {"cell": {"a": 6.506, "b": 10.755, "c": 12.64, "beta": 93.64}, "sites": [["P", "4e", 0.02, 0.1824, 0.1005], ["P", "4e", 0.3432, 0.7059, 0.8197], ["S", "4e", 0.0325, 0.6461, 0.8224], ["S", "4e", 0.0766, 0.2204, 0.9414], ["S", "4e", 0.1533, 0.6571, 0.1058], ["S", "4e", 0.2336, 0.0708, 0.1548], ["S", "4e", 0.2875, 0.6205, 0.3942], ["S", "4e", 0.404, 0.7404, 0.6605], ["S", "4e", 0.4476, 0.0969, 0.6187]], "relaxed_in": "r²SCAN+rVV10", "starting_structure": "a calculated one from the Materials Project"}, "ground_state": {"method": "r²SCAN+rVV10", "program": "dft", "energy_above_hull_meV_per_atom": 0, "magnetic_order": "none"}, "notes_on_the_results": {"notes": ["Every transition is moved up by 0.69 eV, which makes the least direct gap 3.00 eV, as in HSE06. The band gap in HSE06 is 2.96 eV, and without phonons nothing is absorbed between the two.", "The transition across r²SCAN+rVV10's least direct gap, at Γ, is weak: its Kane energy 2|p|²/m is 0.02 eV, as a mean over polarisations. The first transition at that point whose mean Kane energy is 1 eV or more lies 0.30 eV higher.", "Some polarisation reaches 1 per μm at 3.04 eV, and at 3.17 eV all of them do, a spread of 0.13 eV. The first polarisation lies at 31° from a and the last at 26° from c, 80° apart.", "Up to 10 eV, the mean ε₂, smoothed, has peaks of 5.9 at 5.6 eV and 8.3 at 9.4 eV.", "Sunlight (AM1.5G) offers 2.1 mA/cm² above the band gap of 2.96 eV, of which a film 500 nm thick on a mirror, with no reflection at its front, absorbs 1.5. With only the radiative loss of a perfect absorber with that gap, a film's efficiency would be 3.7%."]}, "run_times": {"this_property": ["HSE06 single point with band energies (36 atoms, 8 k-points, bands at 2 k-points): 34 s on 32 vCPUs (AMD EPYC).", "r²SCAN+rVV10 single point with independent-particle optics, 2 runs (36 atoms, 24 k-points): 26 s (1 k-point for the optics, 62 empty bands) and 10 min (161 empty bands) on 16 vCPUs (AMD EPYC).", "Together these used 3.2 vCPU-hours."]}}